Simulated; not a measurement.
{"formula": "CaMgGe", "space_group": "Pnma", "property": "point defect", "of": {"defect": "interstitial H"}, "method": {"name": "HSE06 supercell at one k-point, with the atoms held where r²SCAN left them after a search in PBEsol, and corrected for its size", "program": "VASP 6.6.1, with our DFT code for the band gap and the permittivities, and pydefect 0.10.1 for the correction", "known_error": "Hydrogen's levels were 0.09 eV from measured ones on average in eight semiconductors."}, "notes": ["Only its likeliest places were calculated, so a lower one may have been missed. Only the nearest neighbours are listed, so longer bonds may be left out.", "A shallow level's depth isn't the hybrid's own, since the model takes its mass and permittivity from the study in r²SCAN."], "caution": "Some of these results are doubtful; see the notes after them.", "structure": {"cell": {"a": 7.5, "b": 4.439, "c": 8.33}, "sites": [["Ca", "4c", 0.0197, 0.25, 0.1805], ["Mg", "4c", 0.1428, 0.25, 0.5634], ["Ge", "4c", 0.2691, 0.25, 0.8856]], "relaxed_in": "r²SCAN", "starting_structure": "a calculated one from the Materials Project"}, "values": {"host_band_gap_eV": 0.29, "stable_charges": [0, -1], "transition_levels": [{"charges": "0/-1", "above_valence_band_eV": 0.0, "below_conduction_band_eV": 0.29, "kind": "shallow acceptor"}]}, "ground_state": {"method": "r²SCAN", "program": "our DFT code", "energy_above_hull_meV_per_atom": 0, "magnetic_order": "none"}, "notes_on_the_results": {"notes": ["Charges from +1 to −1 were calculated, in a supercell of 48 atoms whose images lie 11.2 Å apart. There, at one mean-value k-point, away from Γ, VASP relaxed eleven defect structures with PBEsol, and then, with r²SCAN, the best at each charge that the defect held. A relaxation stops, often at its first step in the second functional, once it is predicted to gain under 4 meV more in the first or 8 meV in the second, and that gain is counted. One that runs out of steps may have up to 50 meV left. The size correction (after Kumagai and Oba) uses a static permittivity of 24 to 28 by axis, from our DFT code's perturbation theory with r²SCAN. That functional gives this crystal a direct gap of only 0.28 eV, so the permittivity is a rough one, from a coarse k-mesh that avoids the points of high symmetry.", "VASP then ran HSE06 on three of the defect's structures and on the perfect cell, with the atoms held. Those are the states that were stable in r²SCAN or might become so, and the hybrid hasn't tested any other charge. The valence-band top is the perfect cell's highest level, moved by r²SCAN's step from its k-point to the true top, and the gap of 0.3 eV is HSE06's by our DFT code.", "As the Fermi level rises through the gap, the defect's charge goes from 0 to −1. (0/−1) is shallow: no deeper state of its hole was found, and a hydrogen-like model with a calculated band mass of 0.3 free-electron masses binds it by under 0.01 eV. No positive state was found to be stable in the gap (though the crossing (+1/−1) lies only 0.08 eV inside the valence band).", "Counting from the valence-band top, the study from r²SCAN's energies, in the same gap, has (0/−1) shallow, under 0.01 eV from the valence-band top by a hydrogen-like model.", "At a charge of −1, it has 1 Mg at 1.84 Å and 3 Ca at 2.16 to 2.29 Å.", "In HSE06 some of the charge is in a band at a charge of 0, so that state is left out.", "These further numbers aren't settled. A state at a charge of 0 isn't counted, since some of the charge is in a band. If it is counted, then by HSE06's own states, at +1, 0 and −1, (0/−1) lies 0.11 eV inside the valence band. The energy of so spread a hole depends on the cell. At its one k-point, the perfect crystal's highest filled level lies 0.35 eV below the valence-band top, and the hole gains up to 0.12 eV by exchange with itself.", "The remaining notes are on the crystal's structure and ground state.", "Learned potentials relaxed some other structures of this formula and put them higher, and DFT didn't calculate them, so one may still be lower.", "In r²SCAN, a gap as narrow as this crystal's is often half the real one, or less."]}, "run_times": {"this_property": ["Our DFT code, r²SCAN single point (12 atoms, 45 k-points): 7 s on 4 vCPUs (AMD EPYC).", "Our DFT code, HSE06 single point with band energies, 2 runs (12 atoms, 54 k-points, bands at 4 k-points): 96 s to 2.0 min each on 16 vCPUs (AMD EPYC).", "Our DFT code, r²SCAN single point with band energies (12 atoms, 72 k-points, bands at 4 k-points): 12 s on 4 vCPUs (AMD EPYC).", "Our DFT code, r²SCAN DFPT permittivity and Born charges with their ground state (12 atoms, 45 k-points): 3.3 min on 16 vCPUs (AMD EPYC).", "Our DFT code, r²SCAN DFPT Γ-point phonons with their ground state (12 atoms, 45 k-points): 9.2 min on 16 vCPUs (AMD EPYC).", "pydefect, finite-size charge corrections, 13 runs: 1 to 3 s each on 4 vCPUs, summing to 23 s.", "Its runs, timed or not, include those on the perfect crystal, and the semilocal search for the defect's structures."]}}